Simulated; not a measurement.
{"fragment": "MoOI", "formula": "MoOI", "face": "hexagonal MoSi₂(10-11)", "about": "Part of a network of reactions for the thermal atomic layer deposition of MoSi2 on itself. The slab was cut from the crystal at rev-vdW-DF2's lattice (a = 4.612, c = 6.600 Å), and is 6.8 Å thick, with its lowest 45% of atoms held and Si outermost. In rev-vdW-DF2 it had the lowest surface energy, by only 0.7%, of 24 endings of 6 low-index faces that aren't polar, each in its smallest cell, at chemical potentials midway between those of the film's equilibria with its two neighbouring solids. In rev-vdW-DF2's tests of this slab with Cl, CO and an adatom, a finer k-mesh than the energies' moved an energy of adsorption by up to 0.02 eV (1.5%), a wider cell (where the site was the same) by 0.02 eV (1.3%), and more held layers by 0.03 eV (2.0%), where the percentages are of those energies' mean size. The solid MoSi2 of a cycle's reactions is the usual form, against which this one's static energy is +0.028 eV an atom in rev-vdW-DF2. The film is taken to be this form of the crystal, though it may grow in another, or be amorphous.", "method": "Plane-wave PAW DFT. rev-vdW-DF2 made the structures and vibrations, from starts that learned potentials proposed, and r²SCAN+rVV10, optB88-vdW and RPBE are single points on those structures. optB88-vdW is close kin to rev-vdW-DF2, so their agreement shows little, and RPBE has no dispersion, so it binds large fragments too weakly. A star marks what is adsorbed. Each fragment is alone in its cell on a clean face, where a film that grows is crowded and rough. Energies are electronic, with no zero-point energy unless they say so. The slab is Mo18Si42, with its lowest 27 atoms held, in a cell of 1.07 nm² by 22.5 Å, with a dipole correction. Its k-mesh is 2×2 shifted for structures and 3×3 for energies, which are extrapolated from a Gaussian smearing of 0.2 eV. Each energy had a search for lower electronic states. rev-vdW-DF2's also tested for a magnet, and the other methods have spin only where it found one. Free molecules and solids were relaxed in rev-vdW-DF2 too, in cells and meshes of their own, and each method has one cutoff for them and the slab. Atoms count as bonded within 1.22 times the sum of their covalent radii plus 0.1 Å, and hollows of different stacking aren't told apart. Wavenumbers are with the slab held still, so by the reduced mass the stretch of a bond to one of its atoms is too low, by up to about half where that atom is much the lighter.", "search": "The learned potential PET-MAD relaxed 112 starts, which were made by docking it at random sites. It then tried 64 changes to the lowest. Another learned potential relaxed 144 more starts. DFT relaxed 5 of the proposed structures.", "known_errors": ["Against 9 binding energies of H, O and small molecules on Ru, Rh and Ir, derived from measurements, the mean absolute error was 0.33 eV (29% of the mean size) in rev-vdW-DF2, 0.49 (43%) in r²SCAN+rVV10, 0.33 (29%) in optB88-vdW and 0.29 (25%) in RPBE. In rev-vdW-DF2, all of them were too strong. RPBE's error is mostly that of NH₃ and two alkanes, which it binds too weakly or not at all. In rev-vdW-DF2, 7 differences between them of over 0.2 eV (0.61 on average) were 25% off, and 100% had the right sign. So rev-vdW-DF2 missed our pass mark (0.2 eV and 25%, with differences under 50% off and 85% right in sign). Trends between faces are barely tested. No measured case had a halogen, a precursor or a large ligand, or was on Mo or a compound.", "In all 26 whole reactions that were checked against tabulated enthalpies (of metal halides, carbonyls and RuO₄), all four methods put the way from the gaseous precursor to the film too far uphill, by a mean 1.6 to 1.9 eV a molecule (47% to 57% of the mean size). Their spread doesn't show this error, and how it's shared among the steps is unknown.", "A random 75 early fragments were searched again, about three times as hard and from another seed. In rev-vdW-DF2 that found a state over 0.1 eV lower (3% of a mean formation energy) in 6 of them, by at most 0.8 eV. The larger ones among them had had about 50 to 65 starts on PET-MAD, where later ones have 112."], "first_starts_that_became_something_else_on_PET-MAD": {"MoI* + O*": 5, "MoO* + I*": 1}, "adsorption_energy_eV": {"reaction": "MoOI(g) → MoOI*", "unpaired_electrons_in_the_gas": 3, "rev-vdW-DF2": -5.7, "r²SCAN+rVV10": -5.57, "optB88-vdW": -5.66, "RPBE": -4.09, "range": "1.61 eV, 31% of their mean size (0.13 eV without RPBE)", "signs": "agree"}, "formation_energy_eV": {"reaction": "Mo(solid) + HI(g) + H2O(g) → MoOI* + 1.5 H2(g)", "rev-vdW-DF2": -2.26, "r²SCAN+rVV10": -2.34, "optB88-vdW": -2.51, "RPBE": -1.38, "range": "1.13 eV, 53% of their mean size (0.25 eV without RPBE)", "signs": "agree"}, "desorption": {"about": "Whole, by detailed balance with an ideal gas, assuming that every collision sticks with no barrier, on 15 sites a nm². It may react sooner. The adsorbate's atoms vibrate harmonically on a rigid slab, with imaginary modes and those under 50 cm⁻¹ raised to that, which understates the entropy of what is loosely bound.", "°C": [200, 300, 400], "rev-vdW-DF2_zero_point_change_on_adsorbing_eV": 0.05, "free_energy_of_adsorption_at_10_Pa_eV": {"rev-vdW-DF2": [-4.16, -3.85, -3.54], "r²SCAN+rVV10": [-4.03, -3.72, -3.42], "optB88-vdW": [-4.12, -3.81, -3.51], "RPBE": [-2.55, -2.24, -1.94]}, "log10_rate_constant_per_s": {"rev-vdW-DF2": [-40.6, -30.2, -22.9], "r²SCAN+rVV10": [-39.2, -29.0, -21.9], "optB88-vdW": [-40.2, -29.9, -22.6], "RPBE": [-23.4, -16.0, -10.9], "range": [17.2, 14.2, 12.0], "range_without_RPBE": [1.4, 1.2, 1.0]}}, "in_rev-vdW-DF2": {"bonded": "Mo to 2 Mo and 3 Si; I to 1 Si; O to 1 Mo and 1 Si", "bonds_to_the_slab_Å": {"Mo1–Mo(s)": [2.4, 2.76], "Mo1–Si(s)": [2.41, 2.65, 3.08], "I2–Si(s)": [2.88], "O3–Si(s)": [1.7], "O3–Mo(s)": [2.17]}, "own_bonds_Å": {"Mo1–I2": 2.79, "Mo1–O3": 2.09}, "bader_charge_e": -1.12, "bader_charges_e": {"Mo1": 0.61, "I2": -0.35, "O3": -1.38}, "work_function_eV": {"clean": 5.07, "with_it": 4.87}, "d_band_centre_of_the_bonded_atoms_when_clean_eV": -0.19, "largest_move_of_a_slab_atom_Å": 0.49, "wavenumbers_cm-1": "45 57 102 168 188 239 331 361 607", "poses_and_their_eV_above_it_on_the_structures_mesh": [["Mo to 2 Mo and 3 Si; I to 1 Si; O to 1 Mo and 1 Si", 0.0], ["Mo to 2 Mo and 3 Si; O to 1 Mo and 1 Si", 0.2], ["Mo to 2 Mo and 3 Si; O to 1 Mo and 1 Si", 0.27], ["Mo to 1 Mo and 4 Si; O to 1 Si", 0.52]], "structure_Å": "Mo1 0.00 0.00 0.56; I2 -1.11 -1.91 2.25; O3 -1.91 0.85 0.55; Mo(s) 0.29 -0.97 -1.61; Mo(s) -1.04 1.91 -1.14; Si(s) 1.53 1.60 -0.37; Si(s) -1.85 -2.22 -0.51; Si(s) 2.36 -1.14 0.20; Si(s) -3.49 0.41 0.10"}, "run_times": ["a search for a fragment's poses with the learned potential PET-MAD (63 atoms): 305 s on 16 vCPUs (AMD EPYC).", "relaxations with a learned potential, and not DFT (63 atoms): 11 s on one shared H100.", "rev-vdW-DF2 relaxation of a slab, 6 runs (60 to 63 atoms): 35 to 233 s each on 16 vCPUs (AMD EPYC, Intel Xeon).", "rev-vdW-DF2 single point on a slab, with a search for lower electronic states, 3 runs (60 to 63 atoms): 17 to 202 s each on 16 vCPUs (AMD EPYC, Intel Xeon).", "r²SCAN+rVV10 single point on a slab, with a search for lower electronic states, 2 runs (60 to 63 atoms): 61 to 71 s each on 16 vCPUs (AMD EPYC).", "optB88-vdW single point on a slab, with a search for lower electronic states, 2 runs (60 to 63 atoms): 60 to 101 s each on 16 vCPUs (Intel Xeon).", "RPBE single point on a slab, with a search for lower electronic states, 2 runs (60 to 63 atoms): 34 to 49 s each on 16 vCPUs (Intel Xeon).", "rev-vdW-DF2 force constants of an adsorbate by finite differences in the DFT code (63 atoms): 551 s on 16 vCPUs (Intel Xeon)."]}